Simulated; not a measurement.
{"formula": "K3Co2F7", "space_group": "C2", "property": "surface energy and band edges", "of": {"face": "(0 1 0)", "termination": "K3Co2F7, with K3Co2F7 at 2.03 Å beneath it as cut"}, "method": {"name": "r²SCAN+U (U = 2.3 eV on Co) on a slab", "program": "dft", "known_error": "Magnets with a gap are untested, and on ten faces of other crystals ionisation energies were on average 0.8 eV too low in r²SCAN and 0.4 eV off in HSE06, and up to 1.7 and 1.1 too low. No slab in those tests had a U."}, "notes": ["The slab was started in the crystal's magnetic order, and no other was tried at the face.", "The band edges are the crystal's own, and leave out the face's states in the gap.", "The moments are sizes, for each element's outermost atoms, however deep those lie. Each is within a sphere whose radius is about 0.4 of its atom's shortest bond, so a change in that bond at the face changes the value by that alone.", "The cut breaks 23.3 K–F (2.76 to 2.91 Å) and 4.7 Co–F (2.03 Å) bonds per nm², for the two new faces together.", "In the slab's middle, the orbitals that have a U started from the crystal's own filling. Near its faces they went on from a thinner slab's, which had started from that too. The free atoms were slightly shaken. The outer ions' other fillings weren't searched, and one may lie lower.", "The slab is bare and stoichiometric. A learned potential (PET-OMat) chose its cut and starting positions, from which r²SCAN+U relaxed it, with its middle held. A reconstruction may have been missed.", "The remaining notes are on the crystal's structure and ground state.", "In our tests on five chlorides and bromides, the gap in r²SCAN with a U was up to 1.5 eV too narrow. We have tested no fluoride, whose gap may be several eV too narrow.", "r²SCAN+U can choose the wrong magnetic order, or give one to a crystal that really has none.", "With a U, an order of the d orbitals can distort a crystal far more than it really does."], "caution": "Some of these results are doubtful; see the notes after them.", "structure": {"cell": {"a": 21.519, "b": 4.065, "c": 4.065, "beta": 100.87}, "sites": [["K", "2a", 0, 0, 0], ["K", "4c", 0.1844, 0.0068, 0.1819], ["Co", "4c", 0.0967, 0.5039, 0.5972], ["F", "2b", 0, 0.5075, 0.5], ["F", "4c", 0.0951, 0.0037, 0.5958], ["F", "4c", 0.0951, 0.5034, 0.096], ["F", "4c", 0.1923, 0.5004, 0.6957]], "relaxed_in": "r²SCAN+U (U = 2.3 eV on Co)", "starting_structure": "a calculated one from the Materials Project", "slab": {"atoms": 216, "thickness_A": 18.3, "surface_cell": {"a": 8.13, "b": 21.13, "gamma": 90.0}}}, "values": {"surface_energy_J_per_m2": 0.48, "ionisation_energy_eV": 5.18, "electron_affinity_eV": 1.27, "gap_at_face_eV": 3.57, "filled_surface_states_above_valence_top_eV": 0.16, "empty_surface_states_below_conduction_bottom_eV": 0.17, "tensile_surface_stress_averaged_over_directions_N_per_m": 0.8, "outer_atoms_move_out_from_slab_middle_A": {"F": {"least": -0.16, "greatest": 0.12}, "K": -0.19, "Co": -0.03}, "moment_within_spheres_of_topmost_atoms_μB": {"Co": 2.58}, "their_moment_within_spheres_in_the_crystal_μB": {"Co": 2.62}}, "ground_state": {"method": "r²SCAN+U", "program": "dft", "energy_above_hull_meV_per_atom": 0, "magnetic_order": "antiferromagnetic"}, "notes_on_the_results": {"notes": ["The lowest of the face's empty states lies only 1.44 eV under the vacuum level, and so may reach well outside the face.", "A calculation of the band edges in HSE06 failed.", "The remaining notes are on the crystal's structure and ground state.", "The crystal's structure is within 0.1 Å of space group I4/mmm.", "The crystal's relaxation began in space group I4/mmm with 12 atoms in the primitive cell, and didn't keep that symmetry."]}, "run_times": {"this_property": ["The learned potential PET-OMat, first guess at the structure, which DFT may not use (24 atoms): 8 s on 4 vCPUs (AMD EPYC).", "The learned potential PET-OMat, screening and relaxations of candidate slabs, 5 runs: from 7 s (at most 96 atoms) to 7.0 min (at most 96 atoms, 9 faces) on 16 vCPUs (AMD EPYC), summing to 17 min.", "r²SCAN+U relaxation in a fixed cell, 9 runs (spin-polarised): from 32 s (24 atoms, 9 k-points, cell with vacuum, 5 steps) to 9.8 min (72 atoms, 6 k-points, cell with vacuum, 7 steps) on 16 vCPUs (AMD EPYC), summing to 34 min.", "r²SCAN+U single point, 12 runs (spin-polarised): from 16 s (24 atoms, 9 k-points, cell with vacuum) to 6.7 min (216 atoms, 3 k-points, cell with vacuum) on 16 vCPUs (AMD EPYC), summing to 19 min.", "r²SCAN+U single point with band energies, 4 runs (spin-polarised): from 13 s (24 atoms, 24 k-points, bands at 1 k-point) to 17 min (216 atoms, 3 k-points, bands at 11 k-points, cell with vacuum) on 16 vCPUs (AMD EPYC), summing to 25 min.", "HSE06 single point with band energies (24 atoms, 24 k-points, bands at 5 k-points, spin-polarised): 2.1 min on 16 vCPUs (AMD EPYC).", "HSE06 single point (24 atoms, 9 k-points, spin-polarised, cell with vacuum): 26 min on 16 vCPUs (AMD EPYC).", "HSE06 single point (72 atoms, 3 k-points, spin-polarised, cell with vacuum): 72 min on 32 vCPUs (AMD EPYC).", "HSE06 single point, out of memory (144 atoms, 2 k-points, spin-polarised, cell with vacuum): 16 s on 16 vCPUs (AMD EPYC).", "Together these used 71 vCPU-hours.", "These runs were for 3 cuts of its faces together."]}}